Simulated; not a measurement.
{"formula": "C8H6Br2CdN4", "space_group": "Cmcm", "property": "surface energy and band edges", "of": {"face": "(1 1 0)", "terminations": ["2 Br (out of CNBr2), with Cd at 1.29 Å beneath it as cut", "H, with CN (out of CNBr2) at 1.10 Å and 2 N at 1.45 Å beneath it as cut"]}, "method": {"name": "r²SCAN+rVV10 on a slab, with HSE06 for the band edges that are marked so", "program": "dft", "known_error": "In our tests on ten faces, ionisation energies were on average 0.4 eV off in HSE06 and 0.8 in r²SCAN, and up to 1.1 and 1.7 too low (MgO), and seven faces' affinities 0.3 and 0.4 eV off on average, and up to 0.9 and 1.2; the surface energy is untested."}, "notes": ["The band edges are the crystal's own, and leave out the face's states in the gap, which either side may hold.", "Layers, chains or molecules can stay where the learned potential left them, with forces under the limit, so the outer atoms' moves are unsure.", "The cut isn't flat, but goes round some atoms.", "The cut breaks 3.1 Cd–N (2.36 Å) bonds per nm², for the two new faces together.", "The slab's two sides differ, so its energy and stress are their means, and any pair of numbers is in the order of the terminations.", "The slab is bare and stoichiometric. A learned potential (PET-OMat) chose its cut and starting positions, from which r²SCAN+rVV10 relaxed it, with its middle held. A reconstruction may have been missed.", "The remaining notes are on the crystal's structure and ground state.", "The gap in r²SCAN+rVV10 is typically 20 to 30% too narrow, by our tests."], "values": {"mean_surface_energy_J_per_m2": 0.32, "ionisation_energy_eV": [7.68, 6.6], "electron_affinity_eV": [5.67, 4.6], "ionisation_energy_hse06_eV": [8.11, 7.02], "electron_affinity_hse06_eV": [5.32, 4.23], "filled_surface_states_above_valence_top_eV": 0.38, "mean_tensile_surface_stress_averaged_over_directions_N_per_m": 0.1, "outer_atoms_move_out_from_slab_middle_A": [{"Br": 0.15}, {"H": -0.08}]}, "structure": {"cell": {"a": 11.702, "b": 11.861, "c": 7.804}, "sites": [["Cd", "4c", 0, 0.0101, 0.25], ["C", "8g", 0.0629, 0.4904, 0.25], ["C", "8g", 0.1264, 0.3916, 0.25], ["C", "8g", 0.1266, 0.5909, 0.25], ["C", "8g", 0.2446, 0.4008, 0.25], ["N", "8g", 0.2017, 0.9996, 0.25], ["N", "8g", 0.2398, 0.5955, 0.25], ["H", "8g", 0.0855, 0.6727, 0.25], ["H", "8g", 0.0886, 0.3084, 0.25], ["H", "8g", 0.2014, 0.8269, 0.25], ["Br", "8f", 0, 0.1651, 0.5079]], "relaxed_in": "r²SCAN+rVV10", "starting_structure": "a measured one from the Crystallography Open Database", "slab": {"atoms": 126, "thickness_A": 25.0, "surface_cell": {"a": 7.8, "b": 8.33, "gamma": 90.0}}}, "ground_state": {"method": "r²SCAN+rVV10", "program": "dft", "energy_above_hull_meV_per_atom": 310, "magnetic_order": "none"}, "run_times": {"this_property": ["The learned potential PET-OMat, first guess at the structure, which DFT may not use (42 atoms): 12 s on 4 vCPUs (Intel Xeon).", "The learned potential PET-OMat, screening and relaxations of candidate slabs, 4 runs: from 3.9 min (at most 128 atoms, 1 face) to 17 min (at most 128 atoms, 10 faces) on 16 vCPUs, summing to 37 min.", "r²SCAN+rVV10 relaxation in a fixed cell, 8 runs (cell with vacuum): from 35 s (84 atoms, 6 k-points, 8 steps) to 6.6 min (252 atoms, 4 k-points, 14 steps) on 16 vCPUs, summing to 14 min.", "r²SCAN+rVV10 single point, 16 runs: from 7 s (84 atoms, 4 k-points, cell with vacuum) to 1.9 min (252 atoms, 4 k-points, cell with vacuum) on 16 vCPUs, summing to 7.3 min.", "r²SCAN+rVV10 single point with band energies, 5 runs: from 7 s (42 atoms, 3×3×3 k-mesh, bands at 1 k-point) to 3.3 min (252 atoms, 4 k-points, bands at 12 k-points, cell with vacuum) on 16 vCPUs (Intel Xeon), summing to 7.1 min.", "HSE06 single point with band energies (42 atoms, 3×3×3 k-mesh, bands at 1 k-point): 35 s on 16 vCPUs (AMD EPYC).", "HSE06 single point, 4 runs (cell with vacuum): from 37 s to 2.0 min (both of those: 84 atoms, 4 k-points) on 16 vCPUs, summing to 6.1 min.", "Together these used 19 vCPU-hours.", "These runs were for 4 cuts of its faces together."]}}